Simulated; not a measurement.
{"formula": "LaGaO3", "space_group": "R-3c", "property": "core-level binding energy in X-ray photoemission", "of": {"line": "La 3d5/2"}, "method": {"name": "HSE06 without the valence electrons' spin–orbit coupling, with a core electron taken out of one atom in a supercell of 80 atoms, and the valence electrons relaxed (ΔSCF)", "program": "dft", "known_error": "In our tests without moments, this calculation in HSE06 put 15 measured lines of elements past Ti too low by 0.4 to 2.8 eV, so only differences between one element's crystals should be set against measurements."}, "notes": ["The hole leaves the supercell charged. The DFT code adds 0.46 eV for its periodic images, with the electrons' permittivity of 4.5 to 4.7 that it gives in r²SCAN.", "Counted from the valence band's top, an energy tells as much of that top as of the atom's charge, and a spectrum that is counted from the Fermi level would lie higher.", "A real line of La is often split, since a hole can change the filling of the f shell or couple to it, and this gives only one energy for it.", "The energies are the calculation's own, with no measured line to set their scale. In the supercell, the DFT code's search for a lower state of the electrons was off. Satellites, vibrations and surfaces are left out.", "The remaining notes are on the crystal's structure and ground state.", "The gap in r²SCAN is typically 20 to 30% too narrow, by our tests."], "values": {"binding_energy_from_the_valence_band_top_eV": 827.34, "counted_from": "the valence band's top"}, "structure": {"cell": {"a": 5.531, "c": 13.351}, "sites": [["La", "6a", 0, 0, 0.25], ["Ga", "6b", 0, 0, 0], ["O", "18e", 0.4389, 0, 0.25]], "relaxed_in": "r²SCAN", "starting_structure": "a calculated one from the Materials Project"}, "ground_state": {"method": "r²SCAN", "program": "dft", "energy_above_hull_meV_per_atom": 0, "magnetic_order": "none"}, "notes_on_the_results": {"notes": ["The same calculation in plain r²SCAN gives 829.60 eV. Part of that difference is the core's own, and alike in all of the element's crystals."]}, "run_times": {"this_property": ["HSE06 single point (10 atoms, 72 k-points): 12 s on 16 vCPUs (AMD EPYC).", "r²SCAN DFPT permittivity and Born charges with their ground state (10 atoms, 80 k-points, 80-point k-mesh for the density and further k-points of its own for the field's response): 11 s on 4 vCPUs (AMD EPYC 9R45).", "pydefect, image-charge correction: 1 s on 4 vCPUs (AMD EPYC).", "HSE06 ΔSCF core-level binding energy from a ground state and a spin-polarised core-hole run (80 atoms, 9 k-points): 52 min on 16 vCPUs (AMD EPYC).", "r²SCAN single point (10 atoms, 72 k-points): 6 s on 4 vCPUs (AMD EPYC).", "r²SCAN ΔSCF core-level binding energy from a ground state and a spin-polarised core-hole run (80 atoms, 9 k-points): 1.8 min on 16 vCPUs (AMD EPYC).", "Together these used 15 vCPU-hours."]}}